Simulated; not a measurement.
{"material": "amorphous Sn₇₄In₂₆ oxide", "family": "amorphous oxide semiconductors", "design": {"base": "Sn", "second": "In", "second_percent": 26, "third": null, "third_percent": 0, "fourth": null, "fourth_percent": 0}, "nominal_atomic_percent": {"In": 9.06, "O": 65.16, "Sn": 25.78}, "method": "One cell of this glass, which learned potentials quenched from the melt and DFT then relaxed. One cell's values scatter about the glass's. Springs kept the hot anions from pairing. So fast a quench leaves more disorder than a real glass has, and the composition may really crystallise or unmix. VASP then calculated the cells in r²SCAN+rVV10 at one k-point, without spin. A cell counts as relaxed if no force is over 0.15 eV/Å. A learned potential proposes how the ions follow a strain or a field, and directions in which it slides are pinned. That can leave one cell's modulus a fifth too high. The moduli are Voigt's averages, an upper bound. Neighbours are counted within 1.32 times the cation's usual distance to its three nearest anions, and their means are over the cations. The mean bond length averages each kind of bond's median. The formation energy is from the elements' crystals and molecules, whose runs had their own cutoff and k-meshes, with no correction. The electrons' responses are plain r²SCAN's. ε∞ is from our DFT code, by perturbation theory on a 3×3×3 mesh, with the cells as VASP had relaxed them. The ions' part of κ is VASP's, with Born charges from a finite field at one k-point. The spectrum is VASP's, of independent electrons on a 3×3×3 mesh, with the empty bands raised by HSE06's shift. Tauc's line is fitted where α is 30,000 to 200,000 per cm, and no gap is given where it ends well below the cells' lowest transitions. The index is at 633 nm, from our DFT code's ε∞, with that spectrum's dispersion.", "check_against_measurements": {"summary": "Against measurements on dense films and bulk glasses of oxides and oxynitrides, this method's mean error, and its root-mean-square error in a change, were: density 1% low and 5% (45 cases); Young's modulus 18% low and 21% (29 cases); index 1% high and 3% (34 cases); dielectric constant κ 3% low and 37% (76 cases); Tauc gap 13% low and 23% (31 cases, and 1 with no value). Over amorphous materials of all sorts, they were 1% high and 2% for 50 bond lengths, and 1% high and 13% for 53 coordination numbers. No formation energy or thermal conductivity was compared. Those cases had ε∞ from VASP's finite field at one k-point, so the index and κ with our DFT code's ε∞ haven't been compared with measurements.", "properties": {"density": {"bar": "met", "least_change_taken_as_resolved": "12%"}, "Young's modulus": {"bar": "missed, with an error in a change of 21% (23% among films), against a bar of 11% and 64% for predicting no change", "least_change_taken_as_resolved": "26%"}, "refractive index": {"bar": "missed, with an error in a change of 4.1% among films, against a bar of 3.5% and 19% for predicting no change", "least_change_taken_as_resolved": "7%"}, "dielectric constant κ": {"bar": "missed, with an error in a change of 37% (45% among films), against a bar of 15% and 90% for predicting no change", "least_change_taken_as_resolved": "57%"}, "mean bond length": {"bar": "missed, with an error in a change of 2.7% among films, against a bar of 2% and 22% for predicting no change", "least_change_taken_as_resolved": "4%"}, "mean coordination number": {"bar": "missed, with an error in a change of 13% (15% among films), against a bar of 10% and 69% for predicting no change", "least_change_taken_as_resolved": "17%"}}}, "atoms_in_the_cell": {"In": 10, "O": 67, "Sn": 26}, "density_g_per_cm3": 6.618, "youngs_modulus_gpa": 129.53, "mean_coordination": 5.778, "mean_bond_length_angstrom": 2.088, "formation_energy_ev_per_atom": -1.767, "static_dielectric_constant": 13.803, "refractive_index": 2.141, "bulk_modulus_gpa": 127.211, "shear_modulus_gpa": 48.685, "electronic_dielectric_constant": 4.336, "hse06_gap_between_levels_at_gamma_ev": 2.162, "failures": [], "structure_from_the_learned_potential": {"cubic_cell_side_angstrom": 11.006, "positions_angstrom": {"In": [[7.944, 9.543, 2.627], [3.886, 4.799, 6.248], [9.661, 8.214, 5.885], [10.273, 4.406, 0.457], [7.722, 9.477, 8.626], [0.623, 10.183, 4.25], [9.864, 2.869, 7.592], [6.222, 5.453, 3.485], [10.607, 7.732, 9.461], [8.089, 2.519, 2.78]], "O": [[6.449, 8.246, 7.449], [9.781, 0.827, 8.508], [4.185, 0.715, 3.293], [3.219, 4.324, 8.245], [9.656, 8.949, 7.817], [5.988, 6.255, 1.522], [0.211, 5.63, 2.065], [1.965, 0.388, 8.148], [0.903, 9.093, 6.293], [9.877, 2.913, 1.955], [1.519, 3.204, 3.32], [10.062, 9.495, 2.904], [3.621, 9.009, 5.323], [3.645, 8.984, 8.11], [0.406, 8.236, 0.58], [7.234, 10.984, 7.226], [8.213, 4.591, 3.709], [3.603, 3.262, 1.874], [2.162, 0.468, 5.059], [1.382, 8.446, 3.331], [2.856, 4.743, 10.963], [3.721, 8.691, 1.943], [4.437, 4.522, 4.254], [7.984, 0.535, 3.461], [8.527, 7.76, 9.794], [5.188, 7.426, 3.814], [6.165, 10.201, 1.526], [6.453, 6.029, 8.975], [8.541, 7.647, 1.764], [5.683, 4.116, 10.696], [8.212, 10.455, 10.456], [10.809, 0.492, 0.584], [8.275, 5.05, 0.21], [3.106, 6.232, 2.224], [4.226, 6.724, 7.07], [2.653, 3.003, 6.054], [0.706, 3.66, 8.562], [0.144, 5.837, 10.212], [5.899, 10.233, 5.023], [1.265, 6.939, 8.095], [1.081, 3.168, 0.676], [9.929, 10.469, 5.722], [3.373, 1.893, 9.522], [10.945, 1.137, 3.793], [0.504, 9.66, 9.415], [6.606, 6.269, 5.495], [5.637, 10.343, 9.461], [4.802, 1.269, 0.62], [5.783, 7.969, 10.632], [10.671, 3.767, 5.63], [8.109, 2.094, 6.067], [2.437, 6.49, 5.256], [1.929, 0.099, 1.861], [5.805, 3.941, 6.959], [10.277, 6.986, 4.289], [9.066, 6.164, 6.55], [5.348, 1.843, 5.205], [7.753, 1.842, 0.579], [3.432, 6.959, 9.994], [0.374, 1.6, 6.784], [8.243, 4.078, 8.163], [6.267, 3.367, 2.602], [4.474, 0.82, 7.27], [7.918, 8.878, 4.795], [9.472, 3.009, 10.013], [3.145, 10.16, 10.764], [6.699, 1.907, 9.166]], "Sn": [[4.674, 2.68, 3.495], [0.563, 1.781, 2.014], [6.309, 1.948, 7.121], [4.132, 0.123, 5.328], [9.64, 5.214, 4.856], [5.007, 7.493, 8.762], [4.043, 10.648, 1.624], [8.01, 0.099, 5.403], [3.764, 10.832, 8.919], [7.455, 6.876, 0.192], [1.053, 2.305, 5.046], [2.489, 7.888, 6.78], [10.679, 7.637, 2.367], [2.015, 4.583, 1.881], [2.177, 2.458, 7.959], [4.301, 7.092, 0.789], [7.442, 3.617, 10.022], [0.099, 10.59, 7.574], [5.991, 8.262, 5.462], [3.164, 7.636, 3.745], [1.856, 5.379, 9.265], [9.362, 1.084, 10.42], [4.082, 3.095, 10.927], [7.184, 5.476, 7.224], [6.467, 0.417, 10.897], [1.186, 10.018, 0.256]]}}, "structure_relaxed_by_dft": {"cubic_cell_side_angstrom": 11.001, "positions_angstrom": {"In": [[7.95, 9.542, 2.618], [3.884, 4.801, 6.245], [9.66, 8.215, 5.885], [10.275, 4.402, 0.452], [7.723, 9.476, 8.63], [0.629, 10.185, 4.237], [9.859, 2.871, 7.604], [6.22, 5.444, 3.482], [10.602, 7.721, 9.445], [8.093, 2.521, 2.785]], "O": [[6.447, 8.253, 7.444], [9.766, 0.815, 8.512], [4.182, 0.707, 3.297], [3.23, 4.322, 8.24], [9.647, 8.943, 7.818], [5.978, 6.236, 1.518], [0.219, 5.627, 2.057], [1.955, 0.386, 8.141], [0.896, 9.094, 6.289], [9.872, 2.893, 1.928], [1.512, 3.21, 3.327], [10.063, 9.501, 2.88], [3.604, 9.018, 5.31], [3.633, 8.988, 8.105], [0.421, 8.215, 0.582], [7.226, 10.982, 7.225], [8.218, 4.589, 3.702], [3.6, 3.256, 1.883], [2.158, 0.476, 5.054], [1.38, 8.44, 3.32], [2.853, 4.749, 10.961], [3.727, 8.684, 1.936], [4.436, 4.52, 4.256], [7.974, 0.536, 3.457], [8.53, 7.765, 9.81], [5.187, 7.424, 3.814], [6.164, 10.202, 1.532], [6.448, 6.044, 8.973], [8.539, 7.627, 1.775], [5.672, 4.12, 10.664], [8.21, 10.45, 10.47], [10.821, 0.494, 0.572], [8.272, 5.044, 0.209], [3.108, 6.224, 2.228], [4.228, 6.728, 7.066], [2.65, 3.002, 6.046], [0.718, 3.651, 8.559], [0.138, 5.828, 10.19], [5.899, 10.227, 5.028], [1.264, 6.927, 8.075], [1.097, 3.157, 0.67], [9.921, 10.465, 5.718], [3.36, 1.89, 9.532], [10.926, 1.141, 3.79], [0.5, 9.657, 9.416], [6.611, 6.258, 5.489], [5.63, 10.338, 9.458], [4.796, 1.269, 0.619], [5.777, 7.972, 10.634], [10.663, 3.772, 5.636], [8.113, 2.106, 6.072], [2.44, 6.489, 5.245], [1.926, 0.088, 1.878], [5.801, 3.942, 6.958], [10.279, 6.983, 4.289], [9.062, 6.164, 6.554], [5.359, 1.838, 5.204], [7.742, 1.852, 0.574], [3.419, 6.962, 9.982], [0.354, 1.596, 6.777], [8.233, 4.079, 8.167], [6.264, 3.359, 2.606], [4.458, 0.832, 7.272], [7.917, 8.861, 4.785], [9.481, 3.005, 10.001], [3.137, 10.158, 10.761], [6.697, 1.905, 9.162]], "Sn": [[4.672, 2.678, 3.501], [0.573, 1.777, 2.014], [6.305, 1.952, 7.118], [4.129, 0.119, 5.327], [9.635, 5.215, 4.86], [5.002, 7.508, 8.758], [4.047, 10.643, 1.624], [8.009, 0.109, 5.403], [3.754, 10.831, 8.917], [7.449, 6.868, 0.198], [1.041, 2.306, 5.046], [2.485, 7.89, 6.767], [10.673, 7.628, 2.366], [2.017, 4.578, 1.886], [2.191, 2.454, 7.951], [4.292, 7.078, 0.783], [7.443, 3.607, 10.028], [0.096, 10.589, 7.572], [6.005, 8.255, 5.453], [3.164, 7.638, 3.735], [1.86, 5.376, 9.255], [9.361, 1.083, 10.424], [4.076, 3.098, 10.929], [7.177, 5.477, 7.227], [6.463, 0.418, 10.893], [1.184, 10.0, 0.263]]}}, "run_times": ["r²SCAN response to a field in our DFT code, 4 runs (98 to 103 atoms): 26 to 31 s each on one H100."]}